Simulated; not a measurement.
{"formula": "P3N5", "space_group": "C2/c", "property": "effective masses", "method": {"name": "r²SCAN without spin–orbit coupling or phonons, as the bare bands' conductivity masses, averaged over each edge's carriers at 300 K", "program": "The DFT code and BoltzTraP2 26.3.1", "known_error": "In our tests against HSE06 with spin–orbit coupling, r²SCAN's mean masses were 8% off for the electrons of 12 semiconductors and 13% off for the holes of nine, which were mostly too light."}, "notes": ["A carrier's mass is the harmonic mean over directions.", "The distance to the next band is the least at one k-point, among the states within 0.1 eV of the edge.", "Coordinates of k are in the reciprocal axes of the conventional cell.", "The remaining notes are on the crystal's structure and ground state.", "A measured crystal that otherwise matches it is reported with a distortion to a lower symmetry, which the calculated one lacks.", "The gap in r²SCAN is typically 20 to 30% too narrow, by our tests."], "structure": {"cell": {"a": 8.132, "b": 5.862, "c": 9.183, "beta": 115.73}, "sites": [["P", "4e", 0, 0.4825, 0.25], ["P", "8f", 0.134, 0.2041, 0.0551], ["N", "4a", 0, 0, 0], ["N", "8f", 0.1315, 0.3612, 0.1914], ["N", "8f", 0.1448, 0.3554, 0.9001]], "relaxed_in": "r²SCAN", "starting_structure": "a measured one from the Crystallography Open Database"}, "values": {"electron_mass_mₑ": 0.96, "electron_masses_by_direction_mₑ": {"at 2° from a": 0.51, "along b": 0.97, "at 2° from the normal to the ab plane": 7.8}, "electron_density_of_states_mass_mₑ": 2.4, "effective_density_of_conduction_states_at_300_K_per_cm3": 9.5e+19, "conduction_bottom_at": "zone-boundary point k = (0.5, 0.5, 0)", "distance_to_the_next_conduction_band_eV": 0.97, "hole_mass_mₑ": 1.0, "hole_masses_by_direction_mₑ": {"at 16° from a": 0.73, "along b": 1.1, "at 16° from the normal to the ab plane": 1.7}, "hole_density_of_states_mass_mₑ": 1.1, "effective_density_of_valence_states_at_300_K_per_cm3": 2.7e+19, "valence_top_at": "Γ", "distance_to_the_next_valence_band_eV": 0.33}, "ground_state": {"method": "r²SCAN", "program": "dft", "energy_above_hull_meV_per_atom": 0, "magnetic_order": "none"}, "notes_on_the_results": {"notes": ["The remaining notes are on the crystal's structure and ground state.", "The crystal's relaxation began in space group Cc with 16 atoms in the primitive cell, and ended within 0.03 Å of the higher symmetry of space group C2/c."]}, "run_times": {"this_property": ["r²SCAN single point with band energies, 5 runs (16 atoms, 50 k-points): from 3 s (bands at 84 k-points) to 9 s (bands at 320 k-points) on 16 vCPUs (AMD EPYC), summing to 35 s.", "BoltzTraP2, band interpolation and Boltzmann transport (16 atoms, 3 bands, 605 irreducible k-points): 7 s on 4 vCPUs (Intel Xeon).", "Together these used 9.8 vCPU-minutes."]}}